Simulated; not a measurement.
{"formula": "CaAl5", "space_group": "P6/mmm", "property": "orbital make-up of the electronic states", "method": {"name": "r²SCAN, with Löwdin's projections of the states", "program": "our DFT code", "known_error": "In our tests on 61 crystals, our DFT code and VASP agreed within 0.05 eV on a centre and 1 point on a share nine times in ten, but another choice of orbitals often changes a share by 10 to 60% of itself, and typically moves a centre by 0.1 eV, or by 0.3 for an early metal's d and 0.7 for a metal's p."}, "notes": ["Our DFT code projects the states on free atoms' orbitals, made orthogonal by Löwdin's method, and our own script averages over energy, so counts and shares are approximate.", "A shell's centre is the mean energy of the middle 80% of its filled states, over all its element's atoms, and its marks are the means around their 10% and 90% points. Its count includes its share of the bonds, so a formally empty shell has one too.", "Energies are from the Fermi level, and states are counted down to −17 eV. A shell may have gaps between its marks, so its centre is a mean and needn't be a level. Weight in a distant band can pull a mark far out, and the centre too.", "Densities of states are of both spins, and are converged to about 5%, except beside narrow peaks and in dips. Those at the Fermi level are averaged over about 0.1 eV, so beside a steep edge they take in its tail.", "The rest of the states lies in shells that aren't named, such as most elements' outer s, or in no orbital, as between the atoms. Most metals' empty p shells aren't projected on, so their neighbours' counts and shares take in part of that weight.", "The empty d shell of Ca is projected on for the shares, and not for the counts.", "The d shell of Ca is wide enough to take in part of the neighbours' states, so its weight at the Fermi level can be too high."], "structure": {"cell": {"a": 5.595, "c": 4.358}, "sites": [["Ca", "1a", 0, 0, 0], ["Al", "2c", "1/3", "2/3", 0], ["Al", "3g", 0.5, 0, 0.5]], "relaxed_in": "r²SCAN", "starting_structure": "a calculated one from the Open Quantum Materials Database"}, "values": {"filled_shells": {"Al 3p": {"electrons_per_atom": 2.3, "centre_eV": -3.7, "lower_mark_eV": -8.0, "upper_mark_eV": -0.7}}, "states_at_the_fermi_level_per_eV_per_atom": 0.36, "mean_states_per_eV_per_atom_in_ranges_from_the_fermi_level": {"−1.5 to 0 eV": 0.39, "−0.3 to 0 eV": 0.42, "0 to 0.3 eV": 0.32, "0 to 1.5 eV": 0.43}, "shares_at_the_fermi_level_percent": {"Al 3p": 58, "Ca 3d": 13, "the rest": 28}, "states_at_the_fermi_level_per_eV_per_atom_of_its_element": {"Ca 3d": 0.29, "Al 3p": 0.25}}, "ground_state": {"method": "r²SCAN", "program": "our DFT code", "energy_above_hull_meV_per_atom": 41, "magnetic_order": "none"}, "notes_on_the_results": {"notes": ["Within 1.5 eV of the Fermi level the density of states, per eV and atom and averaged over about 0.1 eV, is highest (0.54) at the upper end of that range. Within 1.5 eV of the Fermi level it is lowest (0.27) at −1.20 eV."]}, "run_times": {"this_property": ["Our DFT code, r²SCAN single point with density of states, 2 runs (6 atoms, 8×8×8 k-mesh, 2,940-point k-mesh for the density of states): 20 s each on 4 vCPUs (Intel Xeon).", "Of these, the runs added for the analysis of the shells (methods run: r²SCAN) used 80 vCPU-seconds.", "Of these, the runs added for the analysis of the Fermi level (methods run: r²SCAN) used 80 vCPU-seconds.", "A calculation may also rest on runs that weren't added for it."]}}